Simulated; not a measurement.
{"property": "capture of carriers at a defect's level", "host": "4H-SiC", "formula": "SiC", "space_group": "P6_3mc", "defect": "a vacancy of C next to an interstitial H", "symbol": "v_C–H_i", "level": "(+2/+1)", "lies_on": "the hexagonal site of C", "method": "Every value is calculated by DFT, and not measured, in our plane-wave PAW DFT code. Each is under its method's name: the screened hybrid HSE06; DD-r²SCAN, which is r²SCAN with a share of 1/ε∞ = 0.151 of unscreened exact exchange; the middle-range hybrid HISS; or plain r²SCAN, whose gap is too narrow. The cell has 160 sites, on r²SCAN's lattice, with a shifted 2×2×2 k-mesh and smooth cutoffs centred on 480 eV (HSE06 and HISS) and 510 eV (DD-r²SCAN and r²SCAN). Each charge's start came from a search of many sites, shapes and spins in r²SCAN and HSE06, on an earlier build. HSE06 relaxed those starts. To find two states that a downhill path joins, one charge's structure is then given the other charge and relaxed. Each method relaxed both states at those spins, and followed each along the line through the minima, with closed shells kept unpolarised. Lower electronic states were searched for at both minima's structures, and not at the other points. The points take a looser SCF tolerance than the default, which moved a test's energy by under 0.2 meV. Where the carrier leaves its orbital on the defect, the difference of the two curves is extended as a straight line. Levels have Kumagai and Oba's correction (Phys. Rev. B 89, 195205), and count from that method's own band edges. The ions beyond the cell are added, as a second vibration that a point charge displaces, to the relaxation energies, Huang–Rhys factors, light, barriers and cross-sections. Cross-sections follow Alkauskas, Yan and Van de Walle (Phys. Rev. B 90, 075202), on each method's anharmonic curves. All take HSE06's electron–phonon coupling with the bands within 26 meV of the edge, uncorrected for the cell's charge, and a point charge's Sommerfeld factor at HSE06's harmonic mean mass. That analysis is by our own code. There is no spin–orbit coupling, dispersion term, vibrational entropy or narrowing of the gap by vibrations.", "lab_check": {"result": "This kind missed most of the marks that were set before it was compared with measurements. Only its levels passed. The figures are HSE06's, mostly for Si, Ge and GaN, and no gate oxide or silicon nitride was checked.", "levels": "Passed in HSE06 and DD-r²SCAN, and missed in the other two. 55 of 57 were found, and missed by 0.13 eV on average (10% of the gap), and by up to 0.67. DD-r²SCAN's missed by 0.13, HISS's by 0.18 and r²SCAN's by 0.28. Differences within a host missed by 0.14 eV, which is 90% of their mean size, though those over 0.2 eV had the right sign in 93% of pairs. The only three in oxides (Ga₂O₃ and ZnO) were all about 0.4 eV too shallow (34 to 71% of their depth). HSE06's gaps of GaN and AlN are 8% too narrow, and the other hybrids' 5 to 16% too wide. Oxides' gaps may be further off.", "relaxation_energies": "Missed. 20 were too large by 0.17 eV on average (53% of the measured mean), as an offset and not a factor, and the other hybrids' were larger still. In GaN about 0.07 eV of that comes from how the measured ones are defined. Changes within a host were good to 28%, and those over 0.1 eV had the right sign in 96% of pairs. Ten phonon energies were 37% too low, largely as they leave out the ions beyond the cell.", "light": "Missed. All 16 energies were too low, by 0.45 eV on average (17%; DD-r²SCAN's missed by 12% and HISS's by 11%) and by up to 1.3 in ZnO, though changes over 0.2 eV within a host all had the right sign. Ten widths in GaN were within 11% on average, but their order was unreliable.", "cross_sections": "Missed badly. 30 of 44 got a value. The 16 that release under three times their relaxation energy were off by a median factor of 10, and by up to 10⁵. The other 14 were off by a median factor of about 6,000, and by up to 10¹⁰ or more, nearly all too low, as were all 7 at attractive centres.", "barriers": "Missed. The cross-sections' own had a value for only 11, which missed by 0.02 eV on average, or as much as their size. Of the 16 classical barriers on the curves, 8 were under 0.1 eV, and the rest were 0.12 to 2.3 eV. So a high barrier or a small cross-section here doesn't show that the real capture is slow."}, "known_error": "A random sample, of 69 levels of 25 defects, was repeated in HSE06 in a cell about twice as large, at one k-point. In gaps over 2 eV the levels moved by 0.3% of the gap on average, the relaxation energies by 1.5% of their mean and the barriers by 5% of theirs. In narrower gaps those were 1.3%, 7% and 27%, the last mostly in a few cases. Cross-sections typically moved under twofold, but at worst by over 10⁵ (in Ge). By the later, fuller set of those repeats, about one in nine distances between the minima, and one in seven Huang–Rhys factors, moved by 10% or more. Searching 26 crossings in all coordinates changed their barriers by about 20% of their mean, and lowered 5 by over 0.1 eV. In a small cell, VASP's HSE06 repeated 172 sums of the two relaxation energies to 0.3% of their mean in the wider gaps, and to 0.5% in the narrower. In one more it ended in another electronic state, and was 55% higher. A barrier that rests on an extended curve is rough. Searching 61 defects again, with three times the random moves, found a lower state at 7 of their 183 stable charges (4%).", "definitions": "Q is the mass-weighted distance along the straight line from the higher charge's minimum (x = 0) to the lower's (x = 1). A charge's relaxation energy is its energy at the other's structure above its own minimum. Its phonon energy is from the cell's curvature along Q about that minimum, and its Huang–Rhys factor counts the phonons in its relaxation. A barrier on the curves is the least classical energy at which the two states meet, with the carrier at its band's edge. Tunnelling or a crossing off the line can make a real activation energy far lower, and a repulsive centre's field adds to it. Marcus's is (released − λ)²/4λ, for the mean relaxation energy λ, where the two are within twofold. A capture is inverted if it releases more than the final charge's relaxation energy. Light's energies are vertical ones, between the level and that band's edge. They're given where they lie in the gap and both charges keep the carrier on the defect, and don't show that it glows. A width is at half height, for a Gaussian. It takes one vibration along the line for all those in the cell, and so is narrower than they would give wherever soft and stiff ones both take part. A cross-section is for direct capture by many phonons alone, into one final structure, and is the coefficient over √(3kT/m), with the density-of-states mass. It leaves out capture through excited or hydrogen-like states, other vibrations, Auger capture and light, so a real one can be far larger. The carrier is taken to be in its band, though many oxides trap holes by themselves. A host's atom between the sites, with an empty site beside it, has sometimes just swung aside by about 1 Å, with its bonds whole. A small v is a vacancy.", "notes_with_values_in_HSE06_unless_they_name_another_method": ["Some of these results are doubtful; see the notes after them."], "band_gap_eV": {"HSE06": 3.14, "DD-r²SCAN": 3.5, "HISS": 3.68, "r²SCAN": 2.61}, "level_above_valence_band_eV": {"HSE06": 0.83, "DD-r²SCAN": 1.01, "HISS": 1.16, "r²SCAN": 0.49}, "distance_between_the_minima_u½Å": {"HSE06": 1.83, "DD-r²SCAN": 1.76, "HISS": 1.86, "r²SCAN": 1.73}, "longest_move_of_an_atom_Å": {"HSE06": 0.19, "DD-r²SCAN": 0.18, "HISS": 0.18, "r²SCAN": 0.18}, "part_of_each_relaxation_energy_from_ions_beyond_the_cell_eV": 0.09, "states": [{"charge": 2, "net_spin_μB": 1, "structure_in_HSE06": "One H lies between the sites, with 1 Si at 1.55 Å. A 4-fold site of C is empty, 0.55 Å from the H.", "relaxation_energy_eV": {"HSE06": 0.71, "DD-r²SCAN": 0.71, "HISS": 0.8, "r²SCAN": 0.64}, "phonon_energy_meV": {"HSE06": 38, "DD-r²SCAN": 40, "HISS": 40, "r²SCAN": 38}, "Huang_Rhys_factor": {"HSE06": 17.0, "DD-r²SCAN": 16.0, "HISS": 19.0, "r²SCAN": 15.0}}, {"charge": 1, "net_spin_μB": 0, "structure_in_HSE06": "One H lies between the sites, with 1 Si at 1.44 Å. A 4-fold site of C is empty, 0.74 Å from the H.", "relaxation_energy_eV": {"HSE06": 0.64, "DD-r²SCAN": 0.64, "HISS": 0.7, "r²SCAN": 0.59}, "phonon_energy_meV": {"HSE06": 41, "DD-r²SCAN": 42, "HISS": 42, "r²SCAN": 41}, "Huang_Rhys_factor": {"HSE06": 14.0, "DD-r²SCAN": 14.0, "HISS": 15.0, "r²SCAN": 13.0}}], "electron_capture": {"reaction": "v_C–H_i(+2) + e⁻ → v_C–H_i(+1)", "centre": "attractive", "energy_released_eV": {"HSE06": 2.31, "DD-r²SCAN": 2.49, "HISS": 2.52, "r²SCAN": 2.11}, "barrier_on_the_curves_eV": {"HSE06": "not found, as the level stops moving", "DD-r²SCAN": "not found, as too few points count", "HISS": "not found, as the level stops moving", "r²SCAN": "not found, as the level stops moving"}, "Marcus's_barrier_eV": {"HSE06": 0.99, "DD-r²SCAN": 1.22, "HISS": 1.05, "r²SCAN": 0.91}, "emitted_light_eV": {"HSE06": 1.67, "DD-r²SCAN": 1.85, "HISS": 1.82, "r²SCAN": 1.52}, "its_width_at_0_K_eV": {"HSE06": 0.38, "DD-r²SCAN": 0.39, "HISS": 0.4, "r²SCAN": 0.37}, "absorbed_light_that_frees_the_carrier_eV": {"HSE06": 3.02, "DD-r²SCAN": 3.21, "HISS": 3.32}, "no_cross_section": "The curves give none."}, "hole_capture": {"reaction": "v_C–H_i(+1) + h⁺ → v_C–H_i(+2)", "centre": "repulsive", "energy_released_eV": {"HSE06": 0.83, "DD-r²SCAN": 1.01, "HISS": 1.16, "r²SCAN": 0.49}, "barrier_rests_on_an_extended_curve_in": "HSE06", "barrier_on_the_curves_eV": {"HSE06": 0.01, "DD-r²SCAN": 0.03, "HISS": 0.04, "r²SCAN": 0.01}, "Marcus's_barrier_eV": {"HSE06": 0.01, "DD-r²SCAN": 0.04, "HISS": 0.06, "r²SCAN": 0.01}, "emitted_light_eV": {"HSE06": 0.12, "DD-r²SCAN": 0.29, "HISS": 0.36}, "absorbed_light_that_frees_the_carrier_eV": {"HSE06": 1.47, "DD-r²SCAN": 1.65, "HISS": 1.86, "r²SCAN": 1.08}, "doubts_on_the_cross_section": "The coupling along the line is very weak, as it is where symmetry forbids it, so other vibrations, or a band just past the edge, may carry the capture.", "direct_multiphonon_cross_section_at_300_K_cm²": {"HSE06": 2.5e-20, "DD-r²SCAN": 1.3e-20, "HISS": 1.1e-20, "r²SCAN": 1.8e-20}, "its_range_among_the_hybrids_in_decades": 0.4, "in_HSE06": {"coupling_eV_per_u½Å": 0.0009, "coupling_taken_at": "v_C–H_i(+2)", "Sommerfeld_factor_at_300_K": 0.0028, "coefficient_at_300_K_cm³_per_s": 2.3e-13, "cross_section_cm²": {"150 K": 4.5e-21, "450 K": 5.1e-20}, "its_activation_energy_near_300_K_eV": 0.05}}, "agreement_between_methods": {"the_level_lies": {"in the gap's lower half": "HSE06, DD-r²SCAN, HISS and r²SCAN"}, "the_electron's_capture_is": {"inverted": "HSE06, DD-r²SCAN, HISS and r²SCAN"}, "the_hole's_capture_is": {"inverted": "HSE06, DD-r²SCAN and HISS", "not inverted": "r²SCAN"}, "range_of_λ_among_the_hybrids_as_percent_of_its_mean": 10}, "atoms_in_HSE06": {"orbital_that_takes_the_carrier": "By Löwdin's projections at x = 0.5 and one k-point, which can make like atoms differ, it has 16% on Si2 (mostly p), 16% on Si3 (mostly p), 16% on Si4 (mostly p) and 11% on Si1 (mostly p), and 8% on the half of the atoms that is furthest from the defect.", "bonds_and_near_distances_that_change_most_Å_from_+2_to_+1": ["Si4–Si3 3.405 → 3.107", "Si4–Si2 3.404 → 3.107", "Si2–Si3 3.401 → 3.116", "Si1–H1 1.550 → 1.442", "Si4–C2 1.833 → 1.878", "Si4–C3 1.833 → 1.877", "C4–Si3 1.836 → 1.878", "Si3–C1 1.834 → 1.875", "Si2–C5 1.836 → 1.878"], "shortest_distances_between_a_vacancy's_neighbours_Å": ["Si–Si 3.40 → 3.11 (3.08 in the perfect crystal)", "Si–Si 3.41 → 3.11 (3.08 in the perfect crystal)", "Si–Si 3.40 → 3.12 (3.08 in the perfect crystal)", "Si–Si 3.45 → 3.43 (3.08 in the perfect crystal)", "Si–Si 3.45 → 3.43 (3.08 in the perfect crystal)", "Si–Si 3.45 → 3.44 (3.08 in the perfect crystal)"], "columns": "atom | place at x = 0, in Å from the defect's middle | move to x = 1, in Å | moments at x = 0 and 1, in μB | Bader charges likewise", "nearest_atoms": ["H1 | 0.00 0.00 -0.28 | 0.00 0.00 -0.19 | 0.06 0.00 | -0.74 -0.78", "Si1 | 0.00 0.00 -1.82 | 0.00 0.00 -0.08 | 0.11 0.00 | 2.78 2.82", "Si2 | 1.71 -0.98 1.01 | -0.14 0.08 0.01 | 0.14 0.00 | 2.53 2.32", "Si3 | 0.01 1.97 1.01 | 0.00 -0.17 0.01 | 0.14 0.00 | 2.54 2.32", "Si4 | -1.70 -0.98 1.01 | 0.15 0.09 0.01 | 0.13 0.00 | 2.54 2.31", "C1 | 1.54 2.64 0.27 | -0.02 -0.03 0.01 | 0.01 0.00 | -2.83 -2.81", "C2 | -3.05 0.01 0.27 | 0.04 0.00 0.00 | 0.01 0.00 | -2.82 -2.80", "C3 | -1.52 -2.65 0.27 | 0.01 0.03 0.01 | 0.01 0.00 | -2.82 -2.80", "C4 | -1.53 2.65 0.27 | 0.02 -0.02 0.01 | 0.01 0.00 | -2.82 -2.81", "C5 | 1.53 -2.65 0.27 | -0.01 0.03 0.01 | 0.01 0.00 | -2.82 -2.81"]}, "curves_in_HSE06": {"columns": "x | Q in u½Å | the cell's energy in eV above its own minimum, of v_C–H_i(+2) | of v_C–H_i(+1). Brackets mark a point that the curve leaves out, as one charge's electrons are changing their state there or before it, and a dash one that wasn't obtained.", "points": ["-2.53 | -4.62 | 2.669 | (4.011)", "-1.78 | -3.25 | 1.371 | (2.733)", "-1.07 | -1.96 | 0.558 | 1.795", "-0.48 | -0.88 | 0.126 | 1.080", "0.00 | 0.00 | 0.000 | 0.555", "0.25 | 0.46 | 0.037 | 0.331", "0.50 | 0.91 | 0.150 | 0.155", "0.75 | 1.37 | 0.345 | 0.041", "1.00 | 1.83 | 0.620 | 0.000", "1.47 | 2.69 | (1.329) | 0.161", "1.90 | 3.47 | (2.010) | 0.622", "2.32 | 4.24 | – | 1.420", "2.74 | 5.01 | – | 2.621"]}, "host_crystal": {"primitive_cell_Å": ["3.0779 0.0000 0.0000", "-1.5390 2.6655 0.0000", "0.0000 0.0000 10.0772"], "supercell_matrix": [[0, 4, 0], [2, -1, -1], [-5, -2, 0]], "nearest_image_Å": 12.3, "means_over_directions_in_r²SCAN": {"optical_permittivity": 6.64, "static_permittivity": 10.0, "mean_longitudinal_optical_phonon_meV": 121}, "masses_of_one_band_and_valley_in_HSE06": {"electron": {"density_of_states": 0.35, "harmonic_mean": 0.34}, "hole": {"density_of_states": 1.6, "harmonic_mean": 0.68}}}, "notes_on_the_results": {"notes_with_values_in_HSE06_unless_they_name_another_method": ["v_C–H_i(+2) is never the lowest charge (a negative U), by at least 0.07 eV: +3 and +1 are equal at 0.82 eV from the valence band's edge, though their lowest states and its own aren't all on one kind of site.", "This v_C–H_i(+1) lies 0.07 eV above the lowest that was found at that charge, which lies on the quasi-cubic site of C. The level between the two charges' lowest states, which needs a change of site, is at 0.75 eV from the valence band's edge.", "In HSE06, HISS and r²SCAN the level stops moving along the line before it reaches the conduction band. An excited state, which an extended curve may follow, or other motions could still take it there, so this doesn't show that electrons are captured slowly."]}, "run_times": ["HSE06 relaxation and search for lower electronic states in our DFT code, 4 runs (160 atoms): 25 to 32 s each on one H100.", "HSE06 in our DFT code: both charges' relaxations, the points of both curves, and the searches for lower electronic states (160 atoms): 171 s on one H100.", "HSE06 relaxation of the perfect supercell, and band edges in the primitive cell, in our DFT code (160 atoms): 14 s on one H200.", "HSE06 electron–phonon couplings with the band edges in our DFT code (160 atoms): 118 s on one H100.", "DD-r²SCAN in our DFT code: both charges' relaxations, the points of both curves, and the searches for lower electronic states (160 atoms): 378 s on one H100.", "DD-r²SCAN relaxation of the perfect supercell, and band edges in the primitive cell, in our DFT code (160 atoms): 15 s on one H200.", "HISS in our DFT code: both charges' relaxations, the points of both curves, and the searches for lower electronic states (160 atoms): 223 s on one H100.", "HISS relaxation of the perfect supercell, and band edges in the primitive cell, in our DFT code (160 atoms): 38 s on one H200.", "r²SCAN in our DFT code: both charges' relaxations, the points of both curves, and the searches for lower electronic states (160 atoms): 1,159 s on 32 vCPUs (AMD EPYC 9755).", "r²SCAN relaxation of the perfect supercell, and band edges in the primitive cell, in our DFT code (160 atoms): 17 s on 32 vCPUs (AMD EPYC)."]}